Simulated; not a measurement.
{"formula": "Ni15Al4Sn", "space_group": "P4/mmm", "property": "plasma frequency and Fermi velocity", "method": {"name": "r²SCAN", "program": "The DFT code and BoltzTraP2 26.3.1", "known_error": "In our tests on 28 metals, its plasma frequencies missed the measured ones by 13% in the median and were mostly too high, most of all in the magnets Fe and FeSn, at 1.7 and 2.6 times the measured."}, "notes": ["BoltzTraP2 interpolated the bands from 1512 irreducible k-points. The sums over the Fermi surface are at 300 K, without spin–orbit coupling. The plasma frequency is Drude's, unscreened. All electrons are taken to have one mean free path λ, which isn't calculated. Correlations that make electrons heavier are left out.", "These are the figures of the magnetic order that is given, and can change much with that order."], "caution": "The crystal's structure or ground state is in some doubt; see the notes after the results.", "structure": {"cell": {"a": 3.569, "c": 17.721}, "sites": [["Ni", "1a", 0, 0, 0], ["Ni", "2e", 0, 0.5, 0.5], ["Ni", "2g", 0, 0, 0.2056], ["Ni", "2g", 0, 0, 0.402], ["Ni", "4i", 0, 0.5, 0.1085], ["Ni", "4i", 0, 0.5, 0.304], ["Al", "2h", 0.5, 0.5, 0.2062], ["Al", "2h", 0.5, 0.5, 0.4021], ["Sn", "1c", 0.5, 0.5, 0]], "relaxed_in": "r²SCAN", "starting_structure": "a calculated one from the Materials Project"}, "values": {"plasma_frequency_eV": 3.27, "rms_fermi_velocity_1e5_m_per_s": 2.92, "resistivity_times_mean_free_path_1e-16_ohm_m2": 16.5, "lowest_plasma_frequency_eV": 2.71, "highest_plasma_frequency_eV": 3.52, "resistivity_times_mean_free_path_along_best_axis_1e-16_ohm_m2": 14.3, "resistivity_times_mean_free_path_along_worst_axis_1e-16_ohm_m2": 23.9, "spin_polarisation_of_current_percent": 18}, "ground_state": {"method": "r²SCAN", "program": "dft", "energy_above_hull_meV_per_atom": 8, "magnetic_order": "ferromagnetic", "kind_of_order_is_decided_in_this_method": false}, "notes_on_the_results": {"notes": ["The plasma frequency is 3.52 eV in the ab plane and 2.71 along c, with a root mean square of 3.27.", "The resistivity times λ is 14.3 × 10⁻¹⁶ Ω m² in the ab plane and 23.9 along c, with a harmonic mean of 16.5.", "The mean plasma frequency is 2.52 eV for the majority spin and 2.09 eV for the minority spin, which add in squares. In these sums the two spins have 0.10 and 0.44 states per eV and atom, with root-mean-square velocities of 5.16 and 2.07 × 10⁵ m/s. With one relaxation time, the current's spin polarisation is 18%, in favour of the majority spin.", "The remaining notes are on the crystal's structure and ground state.", "The magnetic order is undecided, since the lowest states are too close to rank with confidence. DFT often gives a metal weak moments that the real one lacks, so this one's may not be real."]}, "run_times": {"this_property": ["r²SCAN single point with band energies, 22 runs (20 atoms, 968 k-points, spin-polarised): from 43 s (bands at 127 k-points) to 5.7 min (bands at 216 k-points) on 16 vCPUs, summing to 36 min.", "BoltzTraP2, band interpolation and Boltzmann transport, 5 runs (20 atoms): from 6 s (35 bands, 45 irreducible k-points) to 25 s (37 bands, 1,512 irreducible k-points) on 4 vCPUs (Intel Xeon), summing to 54 s.", "Together these used 9.7 vCPU-hours."]}}